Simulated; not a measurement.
{"formula": "Rb2KGaBi2", "space_group": "Ibam", "property": "Bader charges", "method": {"name": "r²SCAN+rVV10, with Bader's analysis of the density", "program": "our DFT code", "known_error": "In our tests on over 100 crystals, our DFT code's and VASP's mean charges of an element differed by 0.01 e in the median, and by about 0.3 e at most, in perchlorates, where our DFT code's match a calculation with all the electrons."}, "notes": ["A Bader charge is not an oxidation state: in a salt it's usually smaller, and in an alloy it also counts how the atoms share the space.", "Our own script averages the atoms' charges, and gives any maximum of the density on a bond between two like atoms of a non-metal or metalloid to those atoms.", "The values leave out spin–orbit coupling.", "The remaining notes are on the crystal's structure and ground state.", "The ground state's two gaps alone don't show whether spin–orbit coupling has inverted the bands.", "Without spin–orbit coupling, the gap in r²SCAN+rVV10 of a compound of Pb, Bi or Po can be far wider than the real one, as it is in PbTe and Bi₂Te₃.", "With spin–orbit coupling a gap in r²SCAN+rVV10 is usually too narrow, unless the bands are inverted, so it needn't be nearer the real one than the gap without."], "values": {"mean_charges_e": {"Rb": 0.73, "K": 0.7, "Ga": 0.17, "Bi": -1.16}, "mean_basin_volumes_Å3": {"Rb": 35.0, "K": 24.9, "Ga": 22.4, "Bi": 62.1}}, "structure": {"cell": {"a": 8.327, "b": 15.658, "c": 7.484}, "sites": [["Rb", "8j", 0.2203, 0.3308, 0], ["K", "4a", 0, 0, 0.25], ["Ga", "4b", 0.5, 0, 0.25], ["Bi", "8j", 0.1879, 0.593, 0]], "relaxed_in": "r²SCAN+rVV10", "starting_structure": "a calculated one from the Alexandria database"}, "ground_state": {"method": "r²SCAN+rVV10", "program": "our DFT code", "energy_above_hull_meV_per_atom": 15, "magnetic_order": "none"}, "run_times": {"this_property": ["Our DFT code, r²SCAN+rVV10 single point with Bader charges (12 atoms, 75 k-points): 40 s on 4 vCPUs (Intel Xeon)."]}}